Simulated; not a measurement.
{"formula": "Co2FeSi", "space_group": "P4/mmm", "property": "electric field gradients and quadrupole couplings", "method": {"name": "r²SCAN", "program": "dft", "known_error": "In our tests on 74 crystals, none a known magnet or with a U, 83 quadrupole couplings lay typically 10% from the measured ones, but small ones can be far off, and in four salts with nearly degenerate d orbitals Fe's Mössbauer splittings were mostly 1.6 to 3 times too large."}, "notes": ["The gradients are for atoms at rest. Vzz is the tensor's principal value of largest size. A coupling is the size of eQVzz/h, for the isotope's tabulated quadrupole moment Q (Stone, IAEA, INDC(NDS)-0833, 2021).", "The gradients are those of the magnetic state, whose order, uneven filling of the orbitals or slight distortion can give a site a gradient or an asymmetry that the structure's symmetry forbids. Where it makes a site's atoms differ, the largest is given. An NQR line leaves out the hyperfine field of that order, which would split it.", "The remaining notes are on the crystal's structure and ground state.", "r²SCAN puts the magnetic metals Cr, Fe and Co too low in energy beside many of their compounds, so one that has been made can seem unstable, most of all where that element is among its competing phases.", "r²SCAN can give a metal moments that are too large, or that the real one lacks, and can choose the wrong order."], "caution": "Some of these results are doubtful; see the notes after them.", "structure": {"cell": {"a": 2.823, "c": 5.518}, "sites": [["Co", "2g", 0, 0, 0.2575], ["Fe", "1c", 0.5, 0.5, 0], ["Si", "1d", 0.5, 0.5, 0.5]], "relaxed_in": "r²SCAN", "starting_structure": "a calculated one from the Alexandria database"}, "values": {"sites": {"Co": {"Vzz_1e21_V_per_m2": -2.85, "asymmetry": 0.0, "Vzz_axis": "along c (towards a neighbouring Co)", "isotope": "59Co", "quadrupole_coupling_size_MHz": 28.9, "highest_NQR_line_MHz": 6.2}, "Fe": {"Vzz_1e21_V_per_m2": 1.95, "asymmetry": 0.0}, "Si": {"Vzz_1e21_V_per_m2": -1.82, "asymmetry": 0.0}}}, "ground_state": {"method": "r²SCAN", "program": "dft", "energy_above_hull_meV_per_atom": 114, "magnetic_order": "ferromagnetic"}, "notes_on_the_results": {"notes": ["By Löwdin's projections, Co's d orbitals hold 7.91 electrons, and dxy + dx²−y² − (dxz + dyz)/2 − dz² is −0.07, with z along the axis of Vzz. These counts move charge from anions to cations, so they compare only between sites with like neighbours, and to about 0.03 electron. A positive imbalance makes Vzz more positive, but uneven p orbitals, which aren't counted, often outweigh it.", "At Fe and Si, a coarser mesh of k-points may change the gradient by up to a quarter, or by 0.04 × 10²¹ V/m² where it is small.", "The remaining notes are on the crystal's structure and ground state.", "The crystal lies 114 meV per atom above another structure of this formula, one from the Materials Project in space group Fm-3m."]}, "run_times": {"this_property": ["r²SCAN single point with electric field gradients, 2 runs (4 atoms, spin-polarised): 31 s (8,820 k-points) and 76 s (21,952 k-points) on 16 vCPUs (AMD EPYC).", "r²SCAN single point (4 atoms, 4,624 k-points, spin-polarised): 55 s on 4 vCPUs (AMD EPYC).", "Together these used 32 vCPU-minutes."]}}